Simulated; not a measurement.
{"formula": "Ag2ZnSiTe4", "space_group": "I-4", "property": "point defect", "of": {"defect": "Al on Si's site"}, "method": {"name": "r²SCAN+rVV10 supercell at one k-point, searched from several starting structures in PBEsol, corrected for its size, and set against HSE06's band edges", "program": "VASP 6.6.1, with our DFT code for the band edges and the permittivity, and pydefect 0.10.1 for the correction", "known_error": "Twenty-four acceptors' levels were 0.26 eV from measured ones on average, and mostly too deep; formation energies were 0.5 eV off for Schottky and Frenkel pairs, nearly all in halides, and a like calculation of neutral oxygen vacancies was 0.8 eV off."}, "notes": ["Charges from +3 to −1 were calculated, in a supercell of 48 atoms whose images lie 11.6 Å apart. There, at one mean-value k-point, away from Γ, VASP relaxed twelve defect structures with PBEsol, and then, with r²SCAN+rVV10, the best at each charge that the defect held. A relaxation stops, often at its first step in the second functional, once it is predicted to gain under 4 meV more in the first or 8 meV in the second, and that gain is counted. One that runs out of steps may have up to 50 meV left. The size correction (after Kumagai and Oba) uses a static permittivity of 11.1 to 11.2 by axis.", "Only the nearest neighbours are listed, so longer bonds may be left out.", "The remaining notes are on the crystal's structure and ground state.", "r²SCAN+rVV10 puts Cu's and Ag's filled d levels too high, so such a compound's gap is typically 0.6 to 1.1 eV too narrow, and can close.", "With spin–orbit coupling a gap in r²SCAN+rVV10 is usually too narrow, so it needn't be nearer the real one than the gap without."], "caution": "Some of these results are doubtful; see the notes after them.", "values": {"host_band_gap_eV": 1.56, "stable_charges": [0, -1], "transition_levels": [{"charges": "0/-1", "above_valence_band_eV": 0.04, "below_conduction_band_eV": 1.51, "kind": "shallow acceptor"}], "formation_energy_with_fermi_level_at_valence_band_top_eV": {"0": 0.72, "-1": 0.77}, "formation_energy_with_fermi_level_in_mid_gap_eV": -0.01, "growth_for_these_energies": {"favours_the_defect": "most", "chemical_potentials_from_elements_at_0_K_eV": {"Al": -1.51, "Si": -0.25}, "in_equilibrium_with": ["elemental Te", "solid ZnTe from the Materials Project", "solid Ag₈SiTe₆ from Alexandria", "solid AgAlSiTe₄ from our own calculations"]}}, "structure": {"cell": {"a": 6.303, "c": 11.82}, "sites": [["Ag", "2a", 0, 0, 0], ["Ag", "2c", 0, 0.5, 0.25], ["Zn", "2b", 0, 0, 0.5], ["Si", "2d", 0, 0.5, 0.75], ["Te", "8g", 0.2242, 0.2593, 0.627]], "relaxed_in": "r²SCAN+rVV10", "starting_structure": "a calculated one, made by putting other elements into a structure from the Materials Project or the Crystallography Open Database and relaxing it with the learned potential PET-OMat"}, "ground_state": {"method": "r²SCAN+rVV10", "program": "our DFT code", "energy_above_hull_meV_per_atom": 0, "magnetic_order": "none"}, "notes_on_the_results": {"notes": ["Aligned by the mean electrostatic potential, HSE06's valence-band top lies 0.28 eV below r²SCAN+rVV10's, and its conduction-band bottom 0.19 eV above r²SCAN+rVV10's, whose gap is 1.08 eV with the supercell's settings. These values leave out spin–orbit coupling, which narrows the ground state's gap by 0.18 eV. Unless it is said below, a deep level stays put while those edges move, so its depth changes by that edge's shift.", "The level (0/−1) is shallow: no deeper state of its hole was found by a search that began in PBEsol, and a hydrogen-like model with a calculated band mass of 0.4 free-electron masses binds it by roughly 0.044 eV.", "At a charge of −1, it has 4 Te at 2.60 Å, where Si had 4 Te at 2.53 Å.", "With the Fermi level at the valence-band top, the formation energy is 1.09 eV at a charge of +1. By these runs that charge is never stable, and in a larger cell the defect may not keep it.", "With the Fermi level less than 0.79 eV below the conduction-band bottom its energy is below zero, so it would form until it had pushed the Fermi level back."]}, "run_times": {"this_property": ["Our DFT code, r²SCAN single point, 2 runs (8 atoms): 7 s (36 k-points) and 16 s (200 k-points) on 4 vCPUs (Intel Xeon).", "Our DFT code, r²SCAN single point with band energies, 3 runs (8 atoms): from 10 s (75 k-points, bands at 4 k-points) to 23 s (36 k-points, bands at 62 k-points) on 4 vCPUs (Intel Xeon), summing to 44 s.", "Our DFT code, HSE06 single point with band energies (8 atoms, 75 k-points, bands at 4 k-points): 75 s on 16 vCPUs (Intel Xeon).", "Our DFT code, r²SCAN DFPT Γ-point phonons, permittivity and Born charges with their ground state (8 atoms, 5×5×5 k-mesh, 6×6×6 k-mesh for the field's response in a reduced basis): 12 min on 16 vCPUs (Intel Xeon).", "pydefect, finite-size charge corrections, 12 runs: 2 to 3 s each on 4 vCPUs (Intel Xeon), summing to 25 s.", "Its runs, timed or not, include those on the perfect crystal, and any on an element, but not those behind its hull of competing phases."]}}